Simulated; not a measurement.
{"formula": "LiSrWF8", "space_group": "I-4", "property": "orbital make-up of the electronic states", "method": {"name": "r²SCAN+U (U = 3 eV on W), with Löwdin's projections of the states", "program": "our DFT code", "known_error": "In our tests on eleven compounds of Cr to Ni, VASP's U, which acts on other orbitals than our DFT code's, gave the d states 1 to 9 points more of the valence edge, in one made the lowest empty state another band's, and moved the d states' centre up by up to 0.4 eV and the anion's p down by up to 0.6 in the five where those were compared, while another choice of orbitals often changes a share by 10 to 60% of itself."}, "notes": ["Our DFT code projects the states on free atoms' orbitals, made orthogonal by Löwdin's method, and our own script averages over energy, so counts and shares are approximate.", "A shell's centre is the mean energy of the middle 80% of its filled states, over all its element's atoms, and its marks are the means around their 10% and 90% points. Its count includes its share of the bonds, so a formally empty shell has one too.", "What a shell has below the lowest energy that is counted, as in the 2s bands of N, O and F, is left out, so its count can be short.", "Energies are from the valence-band top, and states are counted down to −12 eV. A shell may have gaps between its marks, so its centre is a mean and needn't be a level. Weight in a distant band can pull a mark far out, and the centre too.", "The U lowers the filled states of the shell that it acts on and raises the empty ones, so these figures depend on its size.", "The shares of the highest filled and the lowest empty state are means over any states that are degenerate with them. Those within 0.3 eV can differ, since a flatter band nearby can outweigh that state.", "The rest of the states lies in shells that aren't named, such as most elements' outer s, or in no orbital, as between the atoms. Most metals' empty p shells aren't projected on, so their neighbours' counts and shares take in part of that weight.", "The empty d shell of Sr is projected on for the shares, and not for the counts.", "The d shell of Sr is wide enough to take in part of the neighbours' states, so its weight in the filled states can be too high.", "These states are calculated without spin–orbit coupling, which would split W 5d.", "The remaining notes are on the crystal's structure and ground state.", "The gap in r²SCAN+U may be too narrow, but a U on Mo or W can also open a gap in a crystal that is really a metal.", "The magnetic orders were compared without spin–orbit coupling, which is strong on W, and can change which is lowest.", "r²SCAN+U can choose the wrong magnetic order, or give one to a crystal that really has none.", "A U can give moments to a compound with one d electron that really has none, as it does the metal SrVO₃, and VO₂, whose ions really pair."], "caution": "The crystal's structure or ground state is in some doubt; see the notes after the results.", "structure": {"cell": {"a": 5.095, "c": 11.152}, "sites": [["Li", "2a", 0, 0, 0], ["Sr", "2c", 0, 0.5, 0.25], ["W", "2b", 0, 0, 0.5], ["F", "8g", 0.1332, 0.1951, 0.6401], ["F", "8g", 0.1888, 0.7122, 0.0631]], "relaxed_in": "r²SCAN+U (U = 3 eV on W)", "starting_structure": "a calculated one, made by putting other elements into a structure from the Materials Project or the Crystallography Open Database and relaxing it with the learned potential PET-OMat"}, "values": {"filled_shells": {"W 5d": {"electrons_per_atom": 2.9, "centre_eV": -5.21, "lower_mark_eV": -6.5, "upper_mark_eV": -0.1}, "F 2p": {"electrons_per_atom": 5.6, "centre_eV": -4.16, "lower_mark_eV": -6.3, "upper_mark_eV": -2.7}}, "shares_within_0.3_eV_of_the_valence_band_top_percent": {"W 5d": 60, "F 2p": 37, "Sr 4d": 1, "the rest": 2}, "shares_within_0.3_eV_of_the_conduction_band_bottom_percent": {"W 5d": 68, "F 2p": 23, "Sr 4d": 2, "the rest": 7}, "shares_of_the_highest_filled_state_percent": {"W 5d": 59, "F 2p": 39, "the rest": 2}, "shares_of_the_lowest_empty_state_percent": {"W 5d": 68, "F 2p": 21, "Sr 4d": 3, "the rest": 9}, "other_spins_edge_below_the_valence_band_top_eV": 2.46, "other_spins_edge_above_the_conduction_band_bottom_eV": 0.46, "top_and_bottom_have_opposite_spins": false}, "ground_state": {"method": "r²SCAN+U", "program": "our DFT code", "energy_above_hull_meV_per_atom": 11, "magnetic_order": "ferromagnetic", "kind_of_order_is_decided_in_this_method": false}, "notes_on_the_results": {"notes": ["The remaining notes are on the crystal's structure and ground state.", "The magnetic order is undecided, since the lowest states are too close to rank with confidence.", "The electrons with a U may settle in several states, and this is the lowest that a search found in this cell."]}, "run_times": {"this_property": ["Our DFT code, r²SCAN+U single point with density of states, 2 runs (11 atoms, 6×6×6 k-mesh, 12×12×12 k-mesh for the density of states, spin-polarised): 38 to 39 s each on 16 vCPUs (AMD EPYC).", "Of these, the runs added for the analysis of the shells (methods run: r²SCAN+U) used 10 vCPU-minutes.", "Of these, the runs added for the analysis of the band edges (methods run: r²SCAN+U) used 10 vCPU-minutes.", "A calculation may also rest on runs that weren't added for it."]}}